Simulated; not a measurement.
{"formula": "BaHfSi3O9", "space_group": "P-6c2", "property": "electric field gradients and quadrupole couplings", "method": {"name": "r²SCAN", "program": "dft", "known_error": "In our tests on 74 crystals, 83 quadrupole couplings of various elements lay typically 10% from the measured ones, and within 25% four times in five, though small ones can be far off."}, "notes": ["The gradients are for atoms at rest. Vzz is the tensor's principal value of largest size. A coupling is the size of eQVzz/h, for the isotope's tabulated quadrupole moment Q (Stone, IAEA, INDC(NDS)-0833, 2021). A site's number counts its element's sites in the structure's order.", "Spin–orbit coupling is left out, which can move the gradients at and beside Hf. In our tests it moved some heavy elements' by next to nothing, and Bi's in Bi₂Se₃ by over half.", "The remaining notes are on the crystal's structure and ground state.", "The gap in r²SCAN is typically 20 to 30% too narrow, by our tests."], "structure": {"cell": {"a": 6.772, "c": 10.021}, "sites": [["Ba", "2a", 0, 0, 0], ["Hf", "2c", "1/3", "2/3", 0], ["Si", "6k", 0.4443, 0.0529, 0.25], ["O", "6k", 0.4202, 0.2827, 0.25], ["O", "12l", 0.0869, 0.4081, 0.1165]], "relaxed_in": "r²SCAN", "starting_structure": "a calculated one from the Materials Project"}, "values": {"sites": {"Ba": {"Vzz_1e21_V_per_m2": 14.0, "asymmetry": 0.0, "isotope": "137Ba", "quadrupole_coupling_size_MHz": 79.9, "highest_NQR_line_MHz": 39.9}, "Hf": {"Vzz_1e21_V_per_m2": 0.044, "asymmetry": 0.0, "isotope": "177Hf", "quadrupole_coupling_size_MHz": 3.62, "highest_NQR_line_MHz": 0.776}, "Si": {"Vzz_1e21_V_per_m2": 2.64, "asymmetry": 0.55}, "O1": {"Vzz_1e21_V_per_m2": 7.92, "asymmetry": 0.37, "Vzz_axis": "at right angles to c", "isotope": "17O", "quadrupole_coupling_size_MHz": 4.9, "highest_NQR_line_MHz": 1.43}, "O2": {"Vzz_1e21_V_per_m2": 5.02, "asymmetry": 0.42, "Vzz_axis": "towards a neighbouring Si", "isotope": "17O", "quadrupole_coupling_size_MHz": 3.11, "highest_NQR_line_MHz": 0.903}}}, "ground_state": {"method": "r²SCAN", "program": "dft", "energy_above_hull_meV_per_atom": 0, "magnetic_order": "none"}, "notes_on_the_results": {"notes": ["By Löwdin's projections, O1's p orbital along the axis of Vzz holds 1.59 electrons, and the two across it 1.80 each on average; O2's p orbital along the axis of Vzz holds 1.63 electrons, and the two across it 1.75 each on average. These counts move charge from anions to cations, so they compare only between sites with like neighbours, and to about 0.03 electron. In our tests such counts followed large changes of a gradient, but not always those of about 10%."]}, "run_times": {"this_property": ["r²SCAN single point with electric field gradients (28 atoms, 144 k-points): 26 s on 4 vCPUs (AMD EPYC).", "r²SCAN single point (28 atoms, 144 k-points): 38 s on 4 vCPUs (AMD EPYC).", "Together these used 4.3 vCPU-minutes."]}}